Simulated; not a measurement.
{"material": "amorphous SiO₂/largely crystalline HfO₂ with an oxide layer of 75% Be and 25% Y", "family": "dipole layers between amorphous silica and largely crystalline hafnia", "design": {"dopant": "Be", "codopant": "Y", "share": 25}, "added_cations_1e14_per_cm2": {"Be": 5.44, "Y": 1.81}, "method": "Learned potentials made this structure. NEP89 quenched the two films, and PET-MAD relaxed them, and then, with every mass set to 25 u, melted the middle of the stack at 5000 K, held it at 3200 K for 4.5 ps, cooled it to 1400 K in 9 ps and then to 100 K, and relaxed it. r²SCAN at 500 eV (PAW, Γ point, dipole correction) then relaxed it for up to 12 steps, towards 0.12 eV/Å. Atoms tagged 0 stayed where the potentials put them, and those tagged 2 moved as one body. The undoped stacks' and crystalline oxides' values were calculated beforehand in the DFT code, with the same PAW files. A threshold shift is the vacuum step of a blank, which is the same stack with a layer of HfO₂, less this stack's.", "check_against_measurements": "This method missed its check: for six elements, differences between mean shifts were 0.32 V off, where 0.25 was allowed and predicting no change gives 0.44. That supports a large change's direction, and not its size. The other quantities are unchecked. No measured shift was compared for Be. Measured with Y alone, in other stacks: −0.14 V for 0.1 nm of its oxide, and −0.22 V for 0.7 nm (Zheng et al., IEEE Transactions on Electron Devices, 2022).", "limits": "There is no silicon channel, gate metal or fixed charge, and the layer was put at the interface by hand. The potentials have no explicit long-range electrostatics. PET-MAD's energies favour large dipoles more than r²SCAN's do, so it probably exaggerates differences between layers. The slab's free faces can set its gap. The melt's height is fixed by an assumed volume for each oxide, which the added thickness mostly repeats.", "note": "This is one small glass. Its step scatters from glass to glass by 0.6 to 1.2 V, depending on the layer, so only the mean of many is a prediction. A state's shares are as the DFT code divides it among the atoms, and another division would give other shares.", "zero_of_the_shifts": "The blank only adds HfO₂ to HfO₂, which should shift nothing, yet its vacuum step lies 0.26 ± 0.05 V from that of the stack with no layer, for an unknown cause. So the zero of these shifts is unsure by about that much, and those from the blank were mostly more negative than the measured ones. This layer's mean shift is negative from the blank and positive from the stack with no layer, so the calculation doesn't show which way it moves a threshold.", "threshold_shift_of_all_cells_V": {"mean": -0.084, "standard_error": 0.073, "cells": 128, "mean_from_the_stack_with_no_layer": 0.18}, "r2SCAN": {"vacuum_step_hafnia_less_silica_eV": -0.533, "slab_gap_eV": 4.454, "highest_filled_state_shares": {"Si": 0.0, "O": 0.95, "Hf": 0.05, "Y": 0.0, "Be": 0.0}, "lowest_empty_state_shares": {"Si": 0.0, "O": 0.39, "Hf": 0.6, "Y": 0.0, "Be": 0.0}, "threshold_shift_V": -0.428, "largest_force_left_eV_per_angstrom": 0.152, "dopants": {"Be": {"effective_coordination_number": 3.15, "oxygen_bond_angstrom": 1.577, "share_of_its_oxygens_on_Si": 0.33, "share_of_its_oxygens_on_Hf": 0.61}, "Y": {"effective_coordination_number": 6.03, "oxygen_bond_angstrom": 2.279, "share_of_its_oxygens_on_Si": 0.23, "share_of_its_oxygens_on_Hf": 0.69}}, "Si_O_Si_bridges": 44, "oxygens_on_one_Si": 8, "O_O_bonds": 0}, "structure_from_the_learned_potentials": {"cell_angstrom": [10.5, 10.5, 28.0], "elements": "Si O Si O O Si Si O Si O O O O Si O Si O O O O Si O Si O O Si Si Si O O O O Si O O Si O O O Si O O O Si O Si O O O O O O O Si Si O O O O O O O Si Si Si O Si O O Si O O Hf Hf Hf Hf Hf O O O Hf Hf O Hf Hf O O O O O O Hf O O O O O O Hf Hf O Hf O O O O O O Hf O O O Hf O Hf O Hf Hf O O O O O Hf O Hf O O O O O Hf Hf O Hf Hf O O O O O O O O Y Y Be Be O Be O O O O O Be O O Be Be O", "tags": "11110010100100000000010111100001010100101010001010110011000111111111001122212222211122112112121211111212111212122212112122121212122112212111212211111111111111111", "positions_angstrom": [[7.157, 4.788, 9.146], [2.711, 1.748, 12.273], [9.539, 2.31, 13.883], [8.616, 1.877, 12.595], [0.617, 8.298, 5.802], [5.634, 7.336, 8.482], [5.59, 3.99, 11.6], [6.863, 6.361, 8.932], [7.887, 0.507, 12.128], [8.092, 10.269, 7.878], [0.619, 5.64, 5.937], [4.934, 8.056, 9.737], [3.835, 1.949, 5.312], [0.667, 4.243, 6.768], [4.625, 6.351, 7.656], [8.202, 0.136, 6.284], [4.425, 3.103, 7.553], [7.179, 9.641, 5.472], [0.771, 4.534, 8.366], [8.822, 2.155, 8.512], [4.677, 1.736, 8.391], [5.985, 4.066, 9.999], [8.435, 2.931, 7.145], [2.293, 8.682, 9.68], [5.371, 2.538, 12.178], [3.052, 5.965, 11.696], [2.968, 1.081, 10.815], [1.352, 7.004, 6.398], [7.817, 1.752, 6.161], [5.42, 7.312, 5.31], [9.778, 3.491, 6.445], [10.281, 9.242, 10.282], [3.579, 0.453, 5.954], [9.302, 5.356, 12.613], [2.006, 3.444, 6.335], [3.668, 8.682, 10.489], [9.753, 10.49, 5.803], [1.272, 7.04, 8.031], [3.538, 7.634, 11.8], [5.799, 8.831, 5.876], [3.896, 10.201, 10.998], [2.869, 7.014, 5.849], [0.509, 2.805, 13.54], [7.788, 0.97, 8.926], [6.238, 1.427, 8.715], [0.658, 9.84, 6.299], [8.477, 4.851, 10.093], [2.009, 0.063, 5.745], [0.147, 6.148, 10.366], [0.725, 9.852, 7.908], [7.817, 0.568, 10.496], [6.568, 0.072, 13.025], [3.978, 0.544, 7.532], [3.627, 3.347, 6.157], [9.694, 8.629, 11.662], [1.573, 0.646, 10.103], [5.976, 8.555, 7.469], [4.214, 4.76, 5.558], [7.401, 4.099, 7.668], [2.895, 0.579, 15.314], [8.83, 9.72, 12.467], [3.827, 1.958, 9.766], [9.217, 5.911, 11.057], [1.22, 5.878, 9.201], [8.009, 4.837, 13.476], [4.348, 5.031, 11.862], [1.069, 9.742, 9.468], [0.377, 8.149, 12.652], [4.566, 9.791, 5.394], [4.319, 6.324, 6.054], [8.593, 3.627, 14.483], [2.569, 5.791, 10.131], [6.899, 4.356, 21.158], [9.486, 2.602, 22.257], [4.236, 9.605, 22.249], [2.945, 7.534, 17.016], [9.489, 9.602, 22.254], [8.34, 0.856, 22.682], [5.49, 6.103, 20.674], [2.768, 6.104, 20.869], [1.652, 4.356, 21.161], [5.727, 6.178, 18.556], [6.622, 4.435, 18.936], [10.5, 2.61, 18.518], [9.486, 6.101, 22.256], [5.53, 4.358, 22.633], [3.829, 9.635, 13.579], [1.222, 4.304, 19.038], [0.28, 7.857, 22.623], [4.984, 8.187, 17.026], [7.593, 2.396, 17.216], [1.653, 7.856, 21.153], [4.549, 0.54, 17.843], [8.338, 4.356, 22.685], [5.712, 7.894, 13.438], [0.279, 4.351, 22.63], [9.678, 7.82, 18.085], [7.565, 9.948, 17.325], [2.687, 1.04, 17.226], [3.691, 4.373, 16.05], [9.429, 1.161, 14.965], [6.902, 7.85, 21.154], [3.889, 5.859, 17.919], [2.766, 2.607, 20.873], [6.781, 0.882, 19.113], [1.503, 6.077, 16.643], [4.075, 6.313, 15.365], [0.241, 2.598, 20.675], [7.716, 4.26, 16.559], [8.02, 6.101, 20.863], [6.615, 7.881, 19.122], [5.487, 2.613, 20.673], [6.903, 0.855, 21.155], [2.765, 9.606, 20.861], [0.502, 9.52, 18.515], [5.529, 0.857, 22.622], [8.86, 8.569, 16.375], [5.912, 9.644, 18.383], [8.34, 7.848, 22.682], [9.439, 0.921, 18.595], [8.015, 2.607, 20.868], [3.089, 7.859, 22.68], [1.484, 0.931, 19.016], [4.236, 2.607, 22.259], [1.582, 7.639, 18.945], [1.65, 0.855, 21.155], [2.191, 8.298, 15.137], [3.089, 0.854, 22.68], [2.299, 9.468, 17.529], [0.238, 9.606, 20.669], [5.53, 7.856, 22.626], [0.94, 7.076, 14.186], [5.961, 7.077, 15.334], [3.089, 4.358, 22.69], [4.238, 6.106, 22.259], [0.351, 5.98, 18.334], [5.488, 9.601, 20.666], [3.426, 2.934, 17.456], [10.328, 9.904, 16.587], [5.613, 3.973, 16.303], [0.245, 6.1, 20.676], [9.788, 7.23, 15.199], [0.28, 0.85, 22.629], [8.012, 9.602, 20.872], [5.525, 2.557, 18.319], [4.463, 1.259, 13.621], [6.685, 9.121, 13.711], [2.851, 9.669, 14.725], [9.464, 4.445, 17.695], [4.343, 8.351, 13.032], [7.277, 8.657, 15.074], [3.163, 3.25, 14.464], [7.326, 5.651, 14.682], [8.655, 7.424, 11.256], [7.032, 6.271, 16.985], [10.348, 0.891, 16.092], [2.012, 5.834, 12.908], [0.769, 1.966, 16.778], [7.98, 0.939, 17.992], [2.018, 2.739, 13.463], [6.88, 4.603, 12.381]]}, "structure_after_r2SCAN": {"cell_angstrom": [10.5, 10.5, 28.0], "elements": "Si O Si O O Si Si O Si O O O O Si O Si O O O O Si O Si O O Si Si Si O O O O Si O O Si O O O Si O O O Si O Si O O O O O O O Si Si O O O O O O O Si Si Si O Si O O Si O O Hf Hf Hf Hf Hf O O O Hf Hf O Hf Hf O O O O O O Hf O O O O O O Hf Hf O Hf O O O O O O Hf O O O Hf O Hf O Hf Hf O O O O O Hf O Hf O O O O O Hf Hf O Hf Hf O O O O O O O O Y Y Be Be O Be O O O O O Be O O Be Be O", "tags": "11110010100100000000010111100001010100101010001010110011000111111111001122212222211122112112121211111212111212122212112122121212122112212111212211111111111111111", "positions_angstrom": [[7.19, 4.797, 9.115], [2.824, 1.692, 12.243], [9.789, 2.183, 13.735], [8.949, 1.742, 12.382], [0.617, 8.298, 5.802], [5.634, 7.336, 8.482], [5.68, 3.914, 11.51], [6.863, 6.361, 8.932], [8.001, 0.485, 12.058], [8.092, 10.269, 7.878], [0.619, 5.64, 5.937], [4.946, 8.071, 9.719], [3.835, 1.949, 5.312], [0.667, 4.243, 6.768], [4.625, 6.351, 7.656], [8.202, 0.136, 6.284], [4.425, 3.103, 7.553], [7.179, 9.641, 5.472], [0.771, 4.534, 8.366], [8.822, 2.155, 8.512], [4.677, 1.736, 8.391], [6.028, 4.036, 9.919], [8.435, 2.931, 7.145], [2.293, 8.64, 9.706], [5.475, 2.446, 12.025], [3.168, 5.889, 11.613], [2.988, 1.051, 10.787], [1.352, 7.004, 6.398], [7.817, 1.752, 6.161], [5.42, 7.312, 5.31], [9.778, 3.491, 6.445], [10.312, 9.207, 10.341], [3.579, 0.453, 5.954], [9.474, 5.185, 12.454], [2.006, 3.444, 6.335], [3.68, 8.649, 10.496], [9.753, 10.49, 5.803], [1.272, 7.04, 8.031], [3.639, 7.554, 11.768], [5.799, 8.831, 5.876], [3.913, 10.174, 10.973], [2.869, 7.014, 5.849], [0.721, 2.794, 13.464], [7.788, 0.97, 8.926], [6.238, 1.427, 8.715], [0.658, 9.84, 6.299], [8.572, 4.814, 9.955], [2.009, 0.063, 5.745], [0.259, 6.156, 10.342], [0.725, 9.852, 7.908], [7.845, 0.5, 10.452], [6.73, 0.135, 13.018], [3.978, 0.544, 7.532], [3.627, 3.347, 6.157], [9.701, 8.475, 11.654], [1.585, 0.615, 10.091], [5.976, 8.555, 7.469], [4.214, 4.76, 5.558], [7.401, 4.099, 7.668], [2.962, 0.54, 14.917], [8.675, 9.501, 12.398], [3.818, 1.953, 9.745], [9.322, 5.82, 10.954], [1.299, 5.859, 9.171], [8.198, 4.639, 13.291], [4.483, 4.991, 11.794], [1.071, 9.707, 9.475], [0.291, 7.98, 12.721], [4.566, 9.791, 5.394], [4.319, 6.324, 6.054], [8.775, 3.449, 14.284], [2.68, 5.741, 10.044], [7.273, 4.326, 20.73], [9.86, 2.573, 21.829], [4.61, 9.575, 21.822], [3.332, 7.562, 16.649], [9.863, 9.572, 21.826], [8.714, 0.826, 22.254], [5.864, 6.074, 20.246], [3.142, 6.075, 20.441], [2.026, 4.326, 20.733], [6.086, 6.125, 18.123], [7.106, 4.43, 18.529], [10.843, 2.564, 18.127], [9.86, 6.071, 21.828], [5.904, 4.328, 22.205], [4.163, 9.451, 13.519], [1.581, 4.31, 18.612], [0.654, 7.828, 22.195], [5.311, 8.198, 16.606], [7.699, 2.365, 16.74], [2.027, 7.826, 20.725], [4.913, 0.576, 17.272], [8.712, 4.326, 22.257], [6.116, 7.85, 13.085], [0.653, 4.321, 22.203], [10.002, 7.734, 18.061], [7.838, 9.882, 16.977], [2.974, 1.048, 16.826], [3.808, 4.514, 15.849], [9.635, 0.985, 14.748], [7.276, 7.821, 20.727], [4.176, 5.968, 17.658], [3.14, 2.578, 20.445], [7.059, 0.878, 18.7], [2.015, 5.844, 16.164], [4.368, 6.38, 14.963], [0.615, 2.568, 20.247], [7.986, 4.263, 16.345], [8.394, 6.072, 20.435], [6.89, 7.864, 18.708], [5.861, 2.584, 20.246], [7.277, 0.826, 20.727], [3.139, 9.576, 20.434], [0.887, 9.401, 18.125], [5.903, 0.827, 22.194], [8.98, 8.252, 16.349], [6.172, 9.651, 18.002], [8.714, 7.818, 22.254], [9.658, 1.015, 18.11], [8.389, 2.577, 20.44], [3.463, 7.829, 22.252], [1.804, 0.889, 18.609], [4.61, 2.577, 21.831], [1.972, 7.555, 18.426], [2.024, 0.825, 20.727], [2.304, 8.245, 14.88], [3.463, 0.824, 22.253], [2.709, 9.483, 17.177], [0.612, 9.577, 20.241], [5.904, 7.826, 22.198], [1.117, 6.86, 14.156], [6.296, 7.038, 14.97], [3.463, 4.329, 22.262], [4.612, 6.076, 21.831], [0.672, 5.918, 17.876], [5.862, 9.571, 20.238], [3.705, 2.943, 17.134], [10.532, 9.656, 16.332], [5.851, 4.386, 16.294], [0.619, 6.071, 20.248], [10.135, 6.798, 15.444], [0.654, 0.821, 22.201], [8.386, 9.573, 20.445], [5.785, 2.574, 17.956], [4.679, 1.112, 13.481], [7.204, 9.057, 13.386], [2.989, 9.584, 14.444], [9.802, 4.338, 17.345], [4.662, 8.197, 12.911], [7.741, 8.485, 14.744], [3.385, 3.274, 14.333], [7.579, 5.5, 14.486], [8.686, 7.289, 11.171], [7.544, 6.506, 16.674], [10.535, 0.682, 15.888], [2.102, 5.694, 12.782], [1.042, 1.824, 16.388], [8.202, 0.937, 17.536], [2.23, 2.678, 13.415], [7.024, 4.454, 12.245]]}, "run_times": ["melt and quench of 2 cells with the learned potential PET-MAD, 64 runs (161 atoms): 2,073 to 7,025 s each on 4 vCPUs (AMD EPYC, Intel Xeon).", "r²SCAN relaxation, 128 runs (161 atoms): 112 to 794 s each on 16 vCPUs (AMD EPYC, Intel Xeon).", "HSE06 single point, 4 runs (161 atoms): 350 to 705 s each on 16 vCPUs (AMD EPYC, Intel Xeon)."]}